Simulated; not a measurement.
{"formula": "KBH4", "space_group": "P4_2/nmc", "property": "doping limits", "method": {"name": "r²SCAN supercells of the charged native defects, at one k-point, corrected for their size, and set against HSE06's band edges", "program": "VASP 6.6.1, with our DFT code for the band edges and the permittivity, and pydefect 0.10.1 for the correction", "known_error": "Where two crystals' limits differed by 0.75 eV or more, the one with the lower value had reached the higher measured carrier density in 26 of 26 p-type pairs, mostly against three oxides, and 36 of 47 n-type ones, and in wide gaps the limits can be too hopeful by 0.7 eV or more."}, "notes": ["A limit is the Fermi level at which the first of these native defects costs nothing, and says nothing of whether a dopant dissolves or is shallow.", "The remaining notes are on the crystal's structure and ground state.", "The gap in r²SCAN is typically 20 to 30% too narrow, by our tests."], "caution": "Some of these results are doubtful; see the notes after them.", "structure": {"origin_choice": 2, "cell": {"a": 4.676, "c": 6.555}, "sites": [["K", "2a", 0.75, 0.25, 0.75], ["B", "2b", 0.75, 0.25, 0.25], ["H", "8g", 0.25, 0.5362, 0.6423]], "relaxed_in": "r²SCAN", "starting_structure": "a measured one, of the deuterated compound, from the Crystallography Open Database"}, "values": {"host_band_gap_eV": 7.4, "p_type_limit_above_valence_band_eV": 4.9, "n_type_limit_below_conduction_band_eV": 0.32, "growth_for_these_limits": "the one that needs the least gas", "are_only_lower_bounds": true}, "ground_state": {"method": "r²SCAN", "program": "our DFT code", "energy_above_hull_meV_per_atom": 0, "magnetic_order": "none"}, "notes_on_the_results": {"notes": ["The limits are from vacancies of K, B and H; the vacancy of a whole BH₄ ion; interstitial K, B and H; the antisites K on H, B on H and H on B. Net charges are in brackets, with any spin. With its electrons paired, each is taken at its usual charges, or, if it has none, at growing charges of both signs, up to one that is too great for it, and beyond 4 only as far as its ions' full charges lead. Unpaired electrons are tried where one of those states has a level for them. A listed state needn't be the defect's stable one anywhere in the gap, and at a high charge may include carriers that the host traps beside it. No molecular ion was calculated as an interstitial. The supercell has 96 atoms, and its images lie 11.4 Å apart. There, at one mean-value k-point, away from Γ, VASP relaxed 33 defect structures with PBEsol, and then, with r²SCAN, each defect's best at each charge that it held. A relaxation stops, often at its first step in the second functional, once it is predicted to gain under 4 meV more in the first or 8 meV in the second, and that gain is counted. One that runs out of steps may have up to 50 meV left. The size correction (after Kumagai and Oba) uses a static permittivity of 4.2 to 4.6 by axis.", "Aligned by the mean electrostatic potential, HSE06's valence-band top lies 0.56 eV below r²SCAN's, and its conduction-band bottom 0.30 eV above r²SCAN's, whose gap is 6.54 eV with the supercell's settings. The chemical potentials are bounded by the crystal's competing phases, calculated in our DFT code with r²SCAN at 0 K, and by H₂ at 1000 K and 1 bar, with free energies from CODATA and the NIST-JANAF tables. Any lower form of its own formula is ignored.", "p-type limit: 4.90 eV, counted from the valence-band top into the gap. With the Fermi level there, the BH₄ vacancy (+) costs nothing. This is with chemical potentials, counted from the elements at 0 K, of 0.00 eV for K, −0.31 eV for B and −0.60 eV for H, in equilibrium with elemental K and solid KB₃H from our own calculations. By these energies the crystal can't form from H₂ at 1000 K and 1 bar (−0.71 eV for H), so the growth that needs the least of that gas is taken, whether or not it is the best. For p-type doping it is usually the worst. The limit depends on how stable solid KB₃H really is, for which only a predicted structure was used.", "In that growth, with the Fermi level at the valence-band top, the formation energies, in the order in which the donors would pin it, are −4.90 eV for the BH₄ vacancy (+), −3.78 eV for interstitial K (+), −1.96 eV for the H vacancy (+), −3.29 eV for B on H (2+), −1.27 eV for interstitial H (+), −3.36 eV for interstitial B (3+), −1.86 eV for interstitial B (2+, spin 1/2), −2.63 eV for B on H (3+, spin 1/2), −2.89 eV for B on H (4+) and 0.79 eV for B on H (+, spin 1/2). Where a defect costs more at a greater charge, by these energies it never takes that charge with the Fermi level in the gap. For a lower form of interstitial K (+), K on H (2+), K on H (4+) and a lower form of B on H (4+) there is only a rough estimate from PBEsol, by which each would pin the Fermi level later. Around the BH₄ vacancy (+), its 6 nearest K (at first 3.28 to 3.31 Å away) move about 0.15 Å outwards, counted from where the ion's middle was.", "n-type limit: 0.32 eV, counted from the conduction-band bottom into the gap. With the Fermi level there, the K vacancy (−) costs nothing. This is in the same growth. The limit depends on how stable solid KB₃H really is, for which only a predicted structure was used.", "In that growth, with the Fermi level at the conduction-band bottom, the formation energies, in the order in which the acceptors would pin it, are −0.32 eV for the K vacancy (−), 0.11 eV for interstitial H (−), 0.13 eV for the H vacancy (−), 1.95 eV for B on H (2−), 1.66 eV for B on H (−, spin 1/2) and 7.90 eV for B on H (4−). Where a defect costs more at a greater charge, by these energies it never takes that charge with the Fermi level in the gap. For the B vacancy (3−) and H on B (2−) there is only a rough estimate from PBEsol, by which each would pin the Fermi level later. Around the K vacancy (−), its 12 nearest H (at first 2.76 to 2.79 Å away) move about 0.1 Å outwards, and its 6 nearest B (at first 3.28 to 3.31 Å away) move about 0.1 Å outwards.", "HSE06 often falls short in a gap this wide. DD-RSH-CAM, a hybrid whose exact exchange follows the crystal's screening in r²SCAN, puts the band edges 10.0 eV apart, by our DFT code and without spin–orbit coupling. With its edges in place of HSE06's, the same defects would give a p-type limit of 6.58 eV and an n-type limit of 1.25 eV. That can't be trusted across so large a difference, but the limits from HSE06 are probably too hopeful.", "K on H (2−), K on H (−) and B on H (3−) are left out, since each doesn't hold that charge here, and gives electrons to the conduction band or to distant atoms. Whether a defect holds a charge was tested only in PBEsol or r²SCAN, so a state that is left out might be held with the Fermi level between r²SCAN's band edge and HSE06's. A hole or an electron in a wide orbital that is made of a band's own states is taken to move with that band's edge from r²SCAN to HSE06. The formation energies above include that change, which is 0.60 eV for B on H (4−)."]}, "run_times": {"this_property": ["Our DFT code, r²SCAN single point (12 atoms, 64 k-points): 6 s on 4 vCPUs (AMD EPYC).", "Our DFT code, HSE06 single point with band energies (12 atoms, 32 k-points, bands at 2 k-points): 12 s on 16 vCPUs (AMD EPYC).", "Our DFT code, r²SCAN single point with band energies (12 atoms, 180 k-points, bands at 4 k-points): 8 s on 4 vCPUs (AMD EPYC).", "Our DFT code, r²SCAN DFPT Γ-point phonons, permittivity and Born charges with their ground state (12 atoms, 64 k-points, further k-points of its own for the field's response): 12 s on 16 vCPUs (AMD EPYC).", "pydefect, finite-size charge corrections, 49 runs: 2 to 4 s each on 4 vCPUs, summing to 1.8 min.", "Our DFT code, r²SCAN DFPT permittivity and Born charges with their ground state (12 atoms, 64 k-points, further k-points of its own for the field's response): 12 s on 4 vCPUs (AMD EPYC).", "Our DFT code, RPA@r²SCAN dielectric matrix at one q-point with its ground state (12 atoms, 4 k-points, 1,287 empty bands, 150 eV screening cutoff): 13 s on 16 vCPUs (AMD EPYC).", "Our DFT code, DD-RSH-CAM single point (12 atoms, 32 k-points): 11 s on 16 vCPUs (AMD EPYC).", "Our DFT code, DD-RSH-CAM's screened stand-in single point with band energies (12 atoms, 32 k-points, bands at 2 k-points): 18 s on 16 vCPUs (AMD EPYC).", "Its runs, timed or not, include those on the perfect crystal, and any on an element, but not those behind its hull of competing phases."]}}